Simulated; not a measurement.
{"fragment": "CH3CH(CH3)OH", "formula": "C3H8O", "covered_by": "C2H5*, 5 in the cell, or 4.9 a nm²", "face": "Ru(0001)", "about": "Part of a network of reactions for the thermal atomic layer deposition of Ru on itself. The slab was cut from the crystal at rev-vdW-DF2's lattice (a = 2.711, c = 4.276 Å), and is 6.4 Å thick, with its lowest 50% of atoms held. In rev-vdW-DF2's tests of this slab with Cl, CO and an adatom, a finer k-mesh than the energies' moved an energy of adsorption by up to 0.01 eV (0.5%), a wider cell (where the site was the same) by 0.01 eV (0.6%), and more held layers by 0.07 eV (3.3%), where the percentages are of those energies' mean size.", "method": "Plane-wave PAW DFT in our DFT code. rev-vdW-DF2 made the structures and vibrations, from starts that learned potentials proposed, and r²SCAN+rVV10, optB88-vdW and RPBE are single points on those structures. optB88-vdW is close kin to rev-vdW-DF2, so their agreement shows little. RPBE has no dispersion, so it binds large fragments too weakly, to the slab and to each other. A star marks what is adsorbed. Energies are electronic, with no zero-point energy unless they say so. PET-MAD ran with D3 dispersion. The slab is Ru64, with its lowest 32 atoms held, in a cell of 1.02 nm² by 25 Å, with a dipole correction. Its k-mesh is 2×2 shifted for structures and 3×3 shifted for energies, which are extrapolated from a Gaussian smearing of 0.2 eV. Each energy had a search for lower electronic states. rev-vdW-DF2's also tested for a magnet, and the other methods have spin only where it found one. In a bond or a structure the slab's atoms are marked (s) and the layer's (l), and z is from the slab's highest atom under the layer alone. Atoms count as bonded within 1.22 times the sum of their covalent radii plus 0.1 Å, and hollows of different stacking aren't told apart. Wavenumbers are with the slab held still, so by the reduced mass the stretch of a bond to one of its atoms is too low, by up to about half where that atom is much the lighter. The layer is held still too, so the stretch of a heavy atom's bond to one of its light atoms can be several times too low. The layer's copies are spectators, and whatever the equation names is added to them. Every structure has that same count, which stay whole on the slab but are arranged anew, and its energy is taken against the layer alone, as its own search arranged it, which needn't be the lowest way. What is added can squeeze the spectators into the rest of a small cell, which can cost more than on a wide face at this coverage. Only a metal atom that is added, bare or in a complex, may bond to spectators, and not if one of its ligands is their like. Any other bond to one counts as another species, and so as another step. Whether such a layer would form, or last at a process's temperature, isn't tested here.", "the_layer_alone_in_rev-vdW-DF2": {"copies_by_their_bonds": {"C to 3 Ru; H to 1 Ru": 2, "C to 2 Ru": 1, "C to 3 Ru; H to 1 Ru (×2)": 1, "C to 1 Ru": 1}}, "known_errors": ["Against 9 binding energies of H, O and small molecules on Ru, Rh and Ir, derived from measurements, the mean absolute error was 0.33 eV (29% of the mean size) in rev-vdW-DF2, 0.49 (43%) in r²SCAN+rVV10, 0.33 (29%) in optB88-vdW and 0.29 (25%) in RPBE. In rev-vdW-DF2, all of them were too strong. RPBE's error is mostly that of NH₃ and two alkanes, which it binds too weakly or not at all. In rev-vdW-DF2, 7 differences between them of over 0.2 eV (0.61 on average) were 25% off, and 100% had the right sign. So rev-vdW-DF2 missed our pass mark (0.2 eV and 25%, with differences under 50% off and 85% right in sign). Trends between faces are barely tested. No measured case had a halogen, a precursor or a large ligand, or was on Mo or a compound.", "That check is of clean faces. Among spectators only two values were checked, water's binding among O on Ru and CO's barrier to burning among O on Rh (with 0.44 of a layer, against the measured 0.5), and the mean absolute error was 0.18 eV (20% of the mean size) in rev-vdW-DF2, 0.33 (37%) in r²SCAN+rVV10, 0.18 (21%) in optB88-vdW and 0.27 (30%) in RPBE. These are too few for a pass.", "A lower arrangement may exist. A fragment that is no step's reactant has seldom had such a start.", "Of 161 random states and tops on covered faces, a search twice as long from another seed found one lower by over 0.1 eV for 29 (18%), by 1.12 eV at most, and only a higher one for 25. It found one for 1 of the 2 that had none.", "In 14 random cases with no spin in the narrower cells, VASP's r²SCAN+rVV10 gave the saddles' heights over their two ends within 0.008 eV of this program's on average (1.0% of their mean size), and 0.04 eV at worst."], "search": "The learned potential PET-MAD relaxed 72 starts, and then 32 changes to the lowest. Another learned potential relaxed the lowest again. DFT relaxed 5 of the proposed structures.", "reaction": "CH3CH(CH3)OH(g) → CH3CH(CH3)OH*", "its_energy_eV": {"covered": {"rev-vdW-DF2": -0.59, "r²SCAN+rVV10": -0.79, "optB88-vdW": -0.7, "RPBE": 0.78, "range": "1.57 eV, 220% of their mean size (0.20 eV without RPBE)", "signs": "differ, but only by RPBE's"}, "clean": {"rev-vdW-DF2": -0.91, "r²SCAN+rVV10": -1.1, "optB88-vdW": -0.97, "RPBE": -0.02}}, "rise_from_the_clean_face_eV": {"rev-vdW-DF2": 0.32, "r²SCAN+rVV10": 0.32, "optB88-vdW": 0.26, "RPBE": 0.8, "range": "0.54 eV, 127% of their mean size (0.06 eV without RPBE)", "signs": "agree"}, "in_rev-vdW-DF2": {"bonded": "O to 1 Ru", "bonded_on_the_clean_face": "O to 1 Ru", "bonds_to_the_slab_Å": {"O11–Ru(s)": [2.38]}, "own_bonds_Å": {"C1–C5": 1.52, "C5–C7": 1.52, "C5–O11": 1.46}, "bader_charge_e": -0.01, "bader_charges_e": {"C1": 0.03, "C5": 0.44, "C7": 0.01, "O11": -1.05}, "work_function_eV": {"the_layer_alone": 3.69, "with_it": 3.34}, "wavenumbers_cm-1": "60 86 95 109 127 187 251 285 353 369 436 491 782 898 904 922 1048 1094 1150 1222 1297 1338 1358 1362 1428 1429 1440 1452 2899 2930 2940 2991 3006 3012 3021 3442", "to_the_nearest_spectators_Å": ["H6–H(l) 2.02", "H3–H(l) 2.08", "H12–H(l) 2.13"], "structure_Å": "C1 0.00 0.00 3.94; H2 0.69 0.61 4.54; H3 -0.49 0.67 3.22; H4 -0.76 -0.43 4.60; C5 0.78 -1.08 3.21; H6 1.51 -0.59 2.54; C7 1.48 -2.04 4.16; H8 2.16 -1.49 4.83; H9 0.74 -2.57 4.79; H10 2.08 -2.78 3.61; O11 -0.14 -1.83 2.36; H12 0.22 -2.73 2.22; Ru(s) -0.12 -1.76 -0.02; H(l) 3.18 -1.52 1.90; H(l) -2.01 0.26 1.86; H(l) -0.20 -4.58 3.19"}, "run_times": ["a search for a fragment's layers with the learned potential PET-MAD (141 atoms): 2,943 s on 16 vCPUs (AMD EPYC).", "anneals by molecular dynamics, and relaxations with a learned potential, and not DFT (99 atoms): 108 s on one shared H100.", "relaxations with a learned potential, and not DFT, 2 runs (99 to 111 atoms): 2 s each on one shared H100.", "rev-vdW-DF2 relaxation of a slab in our DFT code, 10 runs (99 to 111 atoms): 77 to 706 s each on 16 vCPUs (AMD EPYC, Intel Xeon).", "rev-vdW-DF2 single point on a slab in our DFT code, with a search for lower electronic states, 4 runs (99 to 111 atoms): 53 to 610 s each on 16 vCPUs (AMD EPYC, Intel Xeon).", "a search for a fragment's poses with the learned potential PET-MAD (76 atoms): 499 s on 16 vCPUs (AMD EPYC).", "a search for a fragment's poses among spectators with the learned potential PET-MAD (111 atoms): 522 s on 16 vCPUs (AMD EPYC).", "r²SCAN+rVV10 single point on a slab in our DFT code, with a search for lower electronic states, 2 runs (99 to 111 atoms): 129 to 288 s each on 16 vCPUs (AMD EPYC).", "optB88-vdW single point on a slab in our DFT code, with a search for lower electronic states, 2 runs (99 to 111 atoms): 46 to 74 s each on 16 vCPUs (AMD EPYC).", "RPBE single point on a slab in our DFT code, with a search for lower electronic states, 2 runs (99 to 111 atoms): 39 to 42 s each on 16 vCPUs (AMD EPYC).", "rev-vdW-DF2 force constants of an adsorbate by finite differences in our DFT code, 2 runs (111 atoms): 954 to 1,329 s each on 16 vCPUs (Intel Xeon)."]}